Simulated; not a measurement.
{"step": "TiCl4* → TiCl3* + Cl*", "face": "C54-TiSi₂(111)", "about": "Part of a network of reactions for the thermal atomic layer deposition of TiSi2 on itself. The slab was cut from the crystal at rev-vdW-DF2's lattice (a = 4.805, b = 8.267, c = 8.541 Å), and is 6.9 Å thick, with its lowest 42% of atoms held and Si outermost. In rev-vdW-DF2 it had the lowest surface energy of 26 endings of 9 low-index faces that aren't polar, each in its smallest cell, at chemical potentials midway between those of the film's equilibria with its two neighbouring solids. In rev-vdW-DF2's tests of this slab with Cl, CO and an adatom, a finer k-mesh than the energies' moved an energy of adsorption by up to 0.01 eV (1.1%), a wider cell (where the site was the same) by 0.006 eV (0.5%), and more held layers by 0.04 eV (3.5%), where the percentages are of those energies' mean size. The film is taken to be this form of the crystal, though it may grow in another, or be amorphous.", "method": "Plane-wave PAW DFT in our DFT code. rev-vdW-DF2 made the structures and vibrations, from starts that learned potentials proposed, and r²SCAN+rVV10, optB88-vdW and RPBE are single points on those structures. optB88-vdW is close kin to rev-vdW-DF2, so their agreement shows little, and RPBE has no dispersion, so it binds large fragments too weakly. A star marks what is adsorbed. Each fragment is alone in its cell on a clean face, where a film that grows is crowded and rough. Energies are electronic, with no zero-point energy unless they say so. The slab is Ti24Si48, with its lowest 30 atoms held, in a cell of 1.36 nm² by 22.5 Å, with a dipole correction. Its k-mesh is 2×2 shifted for structures and 3×3 for energies, which are extrapolated from a Gaussian smearing of 0.2 eV. Each energy had a search for lower electronic states. rev-vdW-DF2's also tested for a magnet, and the other methods have spin only where it found one. Wavenumbers are with the slab held still, so by the reduced mass the stretch of a bond to one of its atoms is too low, by up to about half where that atom is much the lighter. Reactants and products are each at their lowest found, and apart, from runs that aren't among those timed here. For a metal complex that any cycle doses, a whole silane, H2, O2, O3 and N2O, that is only among the forms in which it lands from the gas. Free molecules and solids were relaxed in rev-vdW-DF2 too, in cells and meshes of their own, and each method has one cutoff for them and the slab. Atoms count as bonded within 1.22 times the sum of their covalent radii plus 0.1 Å, and hollows of different stacking aren't told apart.", "search": "The learned potential PET-MAD began 18 scans and 40 guesses with the bonds half made, and refined the lowest, which it also tried at 24 other places. Another learned potential climbed from 32 copies of the lowest tops. DFT tried 3 of the lowest paths, and a lower one may exist. Moves between sites and conformers are taken to be faster than the step. One calculator jumped between all these structures, which is the likely cause of any warning on its trajectory's energy.", "known_errors": ["Against 15 barriers of small molecules on Ru, Rh, Ir and NiAl, derived from measurements (three are those of functionals that match molecular beams, one of them RPBE), the mean absolute error was 0.41 eV (46% of the mean size) in rev-vdW-DF2, 0.50 (55%) in r²SCAN+rVV10, 0.35 (39%) in optB88-vdW and 0.16 (18%) in RPBE. On average rev-vdW-DF2 put the 7 from the gas 0.56 eV (77%) too low, the 5 splittings on the surface 0.29 eV (31%) too low and the 3 recombinations 0.28 eV (22%) too high. In rev-vdW-DF2, 29 differences between them of over 0.2 eV (0.87 on average) were 58% off, and 86% had the right sign. So rev-vdW-DF2 missed our pass mark (0.2 eV and 25%, with differences under 50% off and 85% right in sign). RPBE met it. Trends between faces are barely tested. No measured case had a halogen, a precursor or a large ligand, or was on Mo or a silicide.", "In all 26 whole reactions that were checked against tabulated enthalpies (of metal halides, carbonyls and RuO₄), all four methods put the way from the gaseous precursor to the film too far uphill, by a mean 1.6 to 1.9 eV a molecule (47% to 57% of the mean size). Their spread doesn't show this error, and how it's shared among the steps is unknown.", "A random 162 steps were searched again on PET-MAD alone, about three times as hard and from another seed. In rev-vdW-DF2 its top was over 0.1 eV lower (about 14% of a typical barrier) in 24, and that much higher in 11. Only 10 of the lower ones were converged saddles that lead to the products, and those were at most 0.5 eV lower.", "As a test of the program alone, VASP made r²SCAN+rVV10 single points on the same structures for 1099 steps of smaller fragments without spin. Its barriers differed from our DFT code's by a mean 0.004 eV (0.6% of their mean size), and by at most 0.03."], "outcome": "The top is a saddle that was converged on DFT's forces, with a negative curvature along its mode. DFT relaxations from its two sides gave the structures before and after it. Those could stop at 0.05 eV/Å, so either may be a shelf and no true minimum.", "top_above_the_reactants_eV": {"rev-vdW-DF2": 0.25, "r²SCAN+rVV10": 0.24, "optB88-vdW": 0.21, "RPBE": -0.05, "range": "0.30 eV, 160% of their mean size (0.04 eV without RPBE)"}, "top_above_the_free_molecule_eV": {"rev-vdW-DF2": -0.52, "r²SCAN+rVV10": -0.52, "optB88-vdW": -0.58, "RPBE": 0.63, "range": "1.21 eV, 215% of their mean size (0.06 eV without RPBE)", "signs": "differ, but only by RPBE's"}, "reaction_energy_eV": {"rev-vdW-DF2": -0.07, "r²SCAN+rVV10": -0.07, "optB88-vdW": -0.09, "RPBE": -0.4, "range": "0.33 eV, 210% of their mean size (0.02 eV without RPBE)", "signs": "agree"}, "rates": {"about": "By transition-state theory, at kT/h over the highest in free energy of the top and the two sides, with no tunnelling, diffusion or count of equivalent paths. Where two fragments meet, a constant is per site, and is to be multiplied by both coverages. The adsorbate's atoms vibrate harmonically on a rigid slab, with imaginary modes and those under 50 cm⁻¹ raised to that, which understates the entropy of what is loosely bound.", "°C": [200, 300, 400], "forward": {"rev-vdW-DF2_zero_point_change_to_the_top_eV": -0.01, "rev-vdW-DF2_prefactor_over_the_top_at_300_°C_per_s": "4.6e+12", "log10_rate_constant_per_s": {"rev-vdW-DF2": [10.0, 10.5, 10.8], "r²SCAN+rVV10": [10.2, 10.6, 10.9], "optB88-vdW": [10.5, 10.9, 11.2], "RPBE": [13.0, 13.1, 13.1], "range": [3.0, 2.6, 2.3], "range_without_RPBE": [0.5, 0.4, 0.4]}}, "backward": {"rev-vdW-DF2_zero_point_change_to_the_top_eV": 0.0, "rev-vdW-DF2_prefactor_over_the_top_at_300_°C_per_s": "1.2e+12", "log10_rate_constant_per_s": {"rev-vdW-DF2": [8.6, 9.2, 9.7], "r²SCAN+rVV10": [8.8, 9.4, 9.8], "optB88-vdW": [8.9, 9.4, 9.8], "RPBE": [8.1, 8.9, 9.5], "range": [0.8, 0.5, 0.3], "range_without_RPBE": [0.3, 0.2, 0.1]}}, "from_the_gas": {"about": "Of an ideal gas that is trapped at every collision, and then either leaves or takes this step, on 15 sites a nm².", "collisions_per_site_and_s_at_10_Pa": [5900.0, 5300.0, 4900.0], "log10_chance_per_collision": {"rev-vdW-DF2": [0.0, -0.1, -0.3], "r²SCAN+rVV10": [0.0, -0.1, -0.3], "optB88-vdW": [0.0, 0.0, -0.1], "RPBE": [-11.2, -9.7, -8.7], "range": [11.2, 9.7, 8.6], "range_without_RPBE": [0.0, 0.1, 0.2]}}}, "in_rev-vdW-DF2": {"apart": {"TiCl4*": "Ti to 2 Si and 1 Ti; Cl to 1 Ti (×2)", "TiCl3*": "Ti to 2 Si and 1 Ti", "Cl*": "Cl to 1 Si and 1 Ti"}, "along_the_path": {"before": {"eV_against_the_top_on_the_structures_mesh": -0.01, "parting_Ti1–Cl3_Å": 2.64, "bonded": "Ti to 2 Si; Cl to 1 Si; Cl to 1 Ti"}, "top": {"eV_against_the_top_on_the_structures_mesh": 0.0, "parting_Ti1–Cl3_Å": 3.05, "bonded": "Ti to 2 Si; Cl to 1 Si; Cl to 1 Ti"}, "after": {"eV_against_the_top_on_the_structures_mesh": -0.07, "parting_Ti1–Cl3_Å": 4.6, "bonded": "Ti to 2 Si and 1 Ti; Cl to 1 Si; Cl to 1 Ti"}}, "at_the_top": {"bonds_to_the_slab_Å": {"Ti1–Si(s)": [2.61, 2.67], "Cl3–Si(s)": [2.19], "Cl4–Ti(s)": [2.67]}, "own_bonds_Å": {"Ti1–Cl2": 2.22, "Ti1–Cl4": 2.31, "Ti1–Cl5": 2.24}, "bader_charge_e": -0.74, "bader_charges_e": {"Ti1": 1.67, "Cl2": -0.53, "Cl3": -0.72, "Cl4": -0.59, "Cl5": -0.56}, "work_function_eV": {"clean": 4.68, "with_it": 5.34}, "d_band_centre_of_the_bonded_atoms_when_clean_eV": 1.13, "largest_move_of_a_slab_atom_Å": 0.29, "wavenumbers_cm-1": "38i 38 51 56 68 81 97 115 126 153 197 258 318 371 424", "structure_Å": "Ti1 0.00 0.00 1.87; Cl2 1.38 0.81 3.41; Cl3 -0.88 2.91 2.14; Cl4 0.80 -2.17 1.79; Cl5 -2.09 -0.45 2.53; Si(s) -0.55 0.33 -0.67; Si(s) 1.87 0.28 -0.01; Si(s) -1.17 3.82 0.18; Ti(s) 0.58 -1.99 -0.87"}}, "notes": ["In RPBE the reactant lies above the free molecule at this structure, so that method's rates here mean little.", "In RPBE the top lies below the reactants or the products, so the barrier is only the rise to the higher of those."], "run_times": ["a search for a fragment's poses with the learned potential PET-MAD (77 atoms): 620 s on 16 vCPUs (AMD EPYC).", "a search for a step's saddles with the learned potential PET-MAD (77 atoms): 496 s on 16 vCPUs (AMD EPYC).", "rev-vdW-DF2 search for a saddle and its ends in our DFT code, with the learned potential PET-MAD choosing the steps, 2 runs (77 atoms): 144 to 677 s each on 16 vCPUs (AMD EPYC).", "rev-vdW-DF2 relaxation of a slab in our DFT code (72 atoms): 25 s on 16 vCPUs (AMD EPYC).", "rev-vdW-DF2 single point on a slab in our DFT code, with a search for lower electronic states, 3 runs (72 to 77 atoms): 15 to 276 s each on 16 vCPUs (AMD EPYC).", "r²SCAN+rVV10 single point on a slab in our DFT code, with a search for lower electronic states, 2 runs (72 to 77 atoms): 68 to 166 s each on 16 vCPUs (AMD EPYC).", "optB88-vdW single point on a slab in our DFT code, with a search for lower electronic states, 2 runs (72 to 77 atoms): 23 to 44 s each on 16 vCPUs (AMD EPYC).", "RPBE single point on a slab in our DFT code, with a search for lower electronic states, 2 runs (72 to 77 atoms): 31 to 41 s each on 16 vCPUs (AMD EPYC).", "searches for saddles and their ends with a learned potential, and not DFT (77 atoms): 20 s on one shared H100.", "rev-vdW-DF2 force constants of an adsorbate by finite differences in our DFT code (77 atoms): 353 s on 16 vCPUs (AMD EPYC)."]}